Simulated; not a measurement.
{"formula": "Sr3Se2S", "space_group": "P-3m1", "property": "dielectric response", "method": {"name": "r²SCAN perturbation theory for the field, and r²SCAN+rVV10 finite displacements for the vibrations, at 0 K", "program": "dft", "known_error": "In our tests against measurements, in r²SCAN, electronic permittivities of main-group and closed-shell compounds were typically 4% too high (65 crystals), and static ones under 20 were 4% off (85, mostly measured at room temperature)."}, "notes": ["The indices and the reflectance, at normal incidence, hold well below the gap and above the vibrations, and the polarisability is by Clausius and Mossotti's relation. A single permittivity is a mean over directions, and the single index and the reflectance follow from the mean electronic permittivity. The principal indices are listed lowest first, and the birefringence is their spread.", "Tensors have x along a and y in the plane of a and b, and a Born tensor is that of the atom at its site's listed position, with a row for each direction of the field. An element's sites are numbered in the structure's order.", "The listed frequencies are harmonic, at Γ and transverse, with each degenerate set given once. Stability away from Γ wasn't calculated.", "The remaining notes are on the crystal's structure and ground state.", "The gap in r²SCAN+rVV10 is typically 20 to 30% too narrow, by our tests."], "structure": {"cell": {"a": 4.359, "c": 10.686}, "sites": [["Sr", "1a", 0, 0, 0], ["Sr", "2d", "1/3", "2/3", 0.3406], ["Se", "2d", "1/3", "2/3", 0.8297], ["S", "1b", 0, 0, 0.5]], "relaxed_in": "r²SCAN+rVV10", "starting_structure": "a calculated one from the Open Quantum Materials Database"}, "values": {"static_permittivity": 10.2, "electronic_permittivity": 4.59, "ionic_permittivity": 5.61, "refractive_index": 2.14, "principal_refractive_indices": [2.14, 2.142, 2.142], "birefringence": 0.002, "reflectance_below_the_gap": 0.132, "electronic_polarisability_Å3_per_formula_unit": 22.9, "static_permittivity_tensor": [[10.2, 0, 0], [0, 10.2, 0], [0, 0, 10.2]], "electronic_permittivity_tensor": [[4.59, 0, 0], [0, 4.59, 0], [0, 0, 4.58]], "born_charges_e": [{"site": "Sr1", "mean": 2.31, "tensor": [[2.32, 0, 0], [0, 2.32, 0], [0, 0, 2.29]]}, {"site": "Sr2", "mean": 2.37, "tensor": [[2.36, 0, 0], [0, 2.36, 0], [0, 0, 2.39]]}, {"site": "Se", "mean": -2.31, "tensor": [[-2.31, 0, 0], [0, -2.31, 0], [0, 0, -2.29]]}, {"site": "S", "mean": -2.44, "tensor": [[-2.42, 0, 0], [0, -2.42, 0], [0, 0, -2.48]]}], "infrared_active_frequencies_cm-1": [89, 131, 140, 156, 183, 239], "permittivity_that_each_adds": [0.04, 0.38, 2.14, 1.32, 1.55, 0.17], "other_optical_frequencies_cm-1": [82, 120, 132, 194], "highest_polar_longitudinal_frequency_cm-1": 265}, "ground_state": {"method": "r²SCAN+rVV10", "program": "dft", "energy_above_hull_meV_per_atom": 5, "magnetic_order": "none"}, "notes_on_the_results": {"notes": ["Of the 5.61 that the ions add to the mean permittivity, 2.14 comes from the vibration at 140 cm⁻¹ (kinetic energy 57% Se and 42% Sr), 1.55 from that at 183 cm⁻¹ (84% S and 16% Sr) and 1.32 from that at 156 cm⁻¹ (59% Sr, 26% Se and 16% S). The lowest vibration that adds 0.1 or more is at 131 cm⁻¹ (61% Sr and 33% Se), and adds 0.38. The polar vibrations' mean frequency, weighted by what each adds and taken over inverse squares, is 154 cm⁻¹.", "The lowest optical vibration's kinetic energy is 64% Sr and 36% Se, and the highest one's 71% S and 22% Sr.", "The structure's symmetry forbids piezoelectricity."]}, "run_times": {"this_property": ["r²SCAN+rVV10 finite-difference Γ-point phonons with their ground state (6 atoms, 81 k-points): 15 s on 16 vCPUs (AMD EPYC).", "r²SCAN DFPT permittivity and Born charges with their ground state (6 atoms, 81 k-points, further k-points of its own for the field's response): 27 s on 4 vCPUs (AMD EPYC).", "Together these used 5.8 vCPU-minutes."]}}